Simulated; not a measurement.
{"formula": "Ti3Ni2Rh2", "space_group": "C2/m", "property": "optical response and colour of a metal", "method": {"name": "r²SCAN", "program": "dft", "known_error": "In our tests on 21 metals, its reflectance near 633 nm missed the measured one by 4 percentage points in the median, but by 19 to 28 in copper, TiN and AuAl₂, and in an earlier test by 38 in VN."}, "notes": ["The spectrum is that of independent particles, without local fields or spin–orbit coupling. The free electrons' damping isn't calculated, but taken as 0.1 eV. The transitions between bands are smeared by 0.1 eV, and their lifetimes, which would smooth peaks and dips, are left out.", "A reflectance is a flat surface's at normal incidence, and the colour is that of its mirror reflection in daylight. They and ε are means over polarisations. The film is free-standing and has that mean ε, and the sunlight is AM1.5G. The sphere is far smaller than the wavelength, and a value for a range is a mean over photon energy.", "The lowest plasmon is taken as the first energy at which ε₁ rises through zero with an ε₂ under 2, or under 5 if that zero is sharp. The strongest peak of energy loss can lie far higher. Over 8 eV ε₁ often grazes zero, so the plasmon can be many eV wide, and another zero could have counted. Its energy hasn't been tested against measurement."], "values": {"unscreened_plasma_energy_of_free_electrons_eV": 2.85, "least_unscreened_plasma_energy_over_polarisations_eV": 2.51, "polarisation_of_plasmon_and_onset": "in the direction in which the crystal conducts best", "lowest_plasmon_eV": 12.69, "interband_onset_eV": null, "reflectance_percent": {"450 nm": 58, "550 nm": 57, "633 nm": 59, "650 nm": 59}, "permittivity_at_633_nm": {"ε1": 5.3, "ε2": 32}, "interband_ε2": {"0.5 eV": 67, "0.75 eV": 63, "1 eV": 40, "1.25 eV": 33, "1.5 eV": 34, "2 eV": 32, "3 eV": 26, "5 eV": 11}, "colour_CIELAB": {"L*": 81, "a*": 2, "b*": 0, "C*": 2}, "sunlight_absorbed_by_an_opaque_piece_percent": 40, "daylight_through_a_10_nm_film_percent": 15, "width_of_hyperbolic_range_eV": 0.0, "absorption_of_a_small_sphere_in_water_um2_per_um3": {"400 to 700 nm": 9.3, "700 to 1350 nm": 3.6}, "mean_interband_ε2_from_800_to_2500_nm": 46}, "structure": {"cell": {"a": 8.12, "b": 3.823, "c": 6.289, "beta": 101.82}, "sites": [["Ti", "2a", 0, 0, 0], ["Ti", "4i", 0.3998, 0, 0.3031], ["Ni", "4i", 0.1358, 0, 0.433], ["Rh", "4i", 0.3043, 0, 0.8579]], "relaxed_in": "r²SCAN", "starting_structure": "a calculated one from the Alexandria database"}, "ground_state": {"method": "r²SCAN", "program": "dft", "energy_above_hull_meV_per_atom": 84, "magnetic_order": "none"}, "notes_on_the_results": {"notes": ["The free electrons' plasma energy is 2.85 eV (3.3 at 45° from a, 2.7 along b and 2.5 at 33° from c). The plasmon is given for light polarised in the direction in which the crystal conducts best. That polarisation's ε₁ first rises through zero at 0.51 eV, but with an ε₂ of 75 that is too damped to count as a plasmon. The lowest zero that is sharp, or has little loss, is the plasmon at 12.69 eV.", "For light polarised in the direction in which the crystal conducts best, the ε₂ of the transitions between bands is already over 1 at 0.3 eV, the lowest energy that is looked at, so no onset is given. A clear window, in which it stays under 1 just above the plasmon, is looked for only where the plasmon lies under 5 eV.", "At 633 nm, depending on the polarisation, the reflectance runs from 53 to 61%, a contrast of 8 points.", "The absorption of a small sphere of it in water has no strong, clear peak between 0.5 and 5 eV, but rises to 47 μm² per μm³ by 5 eV. The sphere's plasmon needs ε₁ near −3.5 and a small ε₂.", "From 2.03 eV to 3.05 eV, ε₁ is negative for one polarisation and positive for another, and that is the widest of several such stretches. But to count as hyperbolic it has to be larger in size than ε₂ in both, and no such range is 0.05 eV wide. Within that stretch it comes nearest at 2.89 eV, where ε is −3.5 + 20i nearly perpendicular to the ab plane and 5.7 + 31i at 3° from a."]}, "run_times": {"this_property": ["r²SCAN single point with independent-particle optics (7 atoms, 675 k-points, 120 bands, k·p interpolation between the k-points): 3.3 min on 4 vCPUs (Intel Xeon)."]}}